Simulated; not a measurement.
{"formula": "Y3SbS", "space_group": "Pnma", "property": "Bader charges", "method": {"name": "r²SCAN+rVV10, with Bader's analysis of the density", "program": "our DFT code", "known_error": "In our tests on over 100 crystals, our DFT code's and VASP's mean charges of an element differed by 0.01 e in the median, and by about 0.3 e at most, in perchlorates, where our DFT code's match a calculation with all the electrons."}, "notes": ["Sites are numbered by element in the order of the structure's list, and are given only where an element's atoms differ by 0.05 e or more.", "A Bader charge is not an oxidation state: in a salt it's usually smaller, and in an alloy it also counts how the atoms share the space.", "Our own script averages the atoms' charges, and gives any maximum of the density on a bond between two like atoms of a non-metal or metalloid to those atoms.", "Electrons between the atoms, as in an electride, count as an atom's unless the density has a maximum there.", "The values leave out spin–orbit coupling.", "The remaining notes are on the crystal's structure and ground state.", "r²SCAN+rVV10 can give a metal moments that are too large, or that the real one lacks, and can choose the wrong order."], "caution": "The crystal's structure or ground state is in some doubt; see the notes after the results.", "values": {"mean_charges_e": {"Y": 1.32, "Sb": -2.13, "S": -1.83}, "charges_of_unlike_sites_e": {"Y1": 1.4, "Y2": 1.34, "Y3": 1.23}, "mean_basin_volumes_Å3": {"Y": 19.4, "Sb": 41.8, "S": 26.4}}, "structure": {"cell": {"a": 8.634, "b": 4.077, "c": 14.368}, "sites": [["Y", "4c", 0.0249, 0.25, 0.1121], ["Y", "4c", 0.1616, 0.25, 0.5137], ["Y", "4c", 0.3006, 0.25, 0.7828], ["Sb", "4c", 0.424, 0.25, 0.1741], ["S", "4c", 0.1619, 0.25, 0.9461]], "relaxed_in": "r²SCAN+rVV10", "starting_structure": "a calculated one from the Alexandria database"}, "ground_state": {"method": "r²SCAN+rVV10", "program": "our DFT code", "energy_above_hull_meV_per_atom": 30, "magnetic_order": "ferromagnetic", "kind_of_order_is_decided_in_this_method": false}, "notes_on_the_results": {"notes": ["The remaining notes are on the crystal's structure and ground state.", "The crystal lies 30 meV per atom above another structure of this formula, one built by analogy with a form of Y₃CSb, in space group Cmcm.", "The magnetic order is undecided, since the lowest states are too close to rank with confidence."]}, "run_times": {"this_property": ["Our DFT code, r²SCAN+rVV10 single point with Bader charges (20 atoms, 180 k-points, spin-polarised): 3.5 min on 16 vCPUs (Intel Xeon)."]}}